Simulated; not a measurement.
{"formula": "KZn2(HPO4)(PO4)", "space_group": "P-1", "property": "electronic permittivity and Born charges", "method": {"name": "HSE06 perturbation theory, with the ions held, on the structure from r²SCAN", "program": "dft", "known_error": "In our tests of HSE06 on 19 crystals without moments, the electronic permittivity was typically 2% from the measured one, and at worst 35% too low, but no tested crystal was molecular or hydrogen-bonded."}, "notes": ["The indices and the reflectance, at normal incidence, hold well below the gap and above the vibrations, and the polarisability is by Clausius and Mossotti's relation. A single permittivity is a mean over directions, and the single index and the reflectance follow from the mean electronic permittivity. The principal indices are listed lowest first, and the birefringence is their spread.", "Tensors have x along a and y in the plane of a and b, and a Born tensor is that of the atom at its site's listed position, with a row for each direction of the field. An element's sites are numbered in the structure's order.", "The structure's stability wasn't tested in HSE06.", "The remaining notes are on the crystal's structure and ground state.", "The gap in r²SCAN is typically 20 to 30% too narrow, by our tests."], "structure": {"cell": {"a": 5.2, "b": 8.848, "c": 9.453, "alpha": 97.1, "beta": 101.8, "gamma": 107.02}, "sites": [["K", "2i", 0.0939, 0.3026, 0.3201], ["Zn", "2i", 0.1858, 0.8868, 0.109], ["Zn", "2i", 0.2752, 0.3843, 0.7643], ["H", "2i", 0.4645, 0.9237, 0.606], ["P", "2i", 0.3514, 0.7503, 0.3961], ["P", "2i", 0.4126, 0.2452, 0.0532], ["O", "2i", 0.0871, 0.6073, 0.3299], ["O", "2i", 0.2134, 0.2332, 0.8991], ["O", "2i", 0.2451, 0.1129, 0.1211], ["O", "2i", 0.3142, 0.7758, 0.9657], ["O", "2i", 0.3471, 0.8095, 0.5606], ["O", "2i", 0.3599, 0.8921, 0.3161], ["O", "2i", 0.3913, 0.3006, 0.5967], ["O", "2i", 0.464, 0.4067, 0.1514]], "relaxed_in": "r²SCAN", "starting_structure": "a measured one from the Crystallography Open Database"}, "values": {"electronic_permittivity": 2.3, "refractive_index": 1.52, "principal_refractive_indices": [1.505, 1.513, 1.531], "birefringence": 0.026, "reflectance_below_the_gap": 0.042, "electronic_polarisability_Å3_per_formula_unit": 14.4, "electronic_permittivity_tensor": [[2.29, 0.01, 0.01], [0.01, 2.33, 0.03], [0.01, 0.03, 2.28]], "born_charges_e": [{"site": "K", "mean": 1.21, "tensor": [[1.21, -0.02, -0.03], [-0.02, 1.12, -0.04], [-0.07, -0.07, 1.29]]}, {"site": "Zn1", "mean": 2.12, "tensor": [[2.19, 0.02, -0.06], [-0.02, 2.13, -0.1], [0.13, -0.09, 2.04]]}, {"site": "Zn2", "mean": 2.1, "tensor": [[2.11, -0.01, -0.11], [0.23, 2.15, 0.17], [0.09, 0.01, 2.03]]}, {"site": "H", "mean": 0.78, "tensor": [[0.28, 0.1, 0.08], [0.16, 1.32, 0.48], [0.16, 0.71, 0.73]]}, {"site": "P1", "mean": 3.27, "tensor": [[3.43, 0.11, 0.26], [-0.26, 3.23, 0.03], [-0.19, 0.08, 3.16]]}, {"site": "P2", "mean": 3.38, "tensor": [[3.44, 0.07, 0.33], [-0.15, 3.53, 0.03], [-0.19, 0.2, 3.19]]}, {"site": "O1", "mean": -1.56, "tensor": [[-1.89, -0.44, -0.51], [-0.37, -1.6, -0.24], [-0.46, -0.29, -1.2]]}, {"site": "O2", "mean": -1.69, "tensor": [[-1.66, -0.19, -0.56], [-0.18, -1.41, 0.4], [-0.49, 0.35, -1.99]]}, {"site": "O3", "mean": -1.67, "tensor": [[-1.3, -0.27, 0.08], [-0.31, -2.44, 0.38], [0.11, 0.32, -1.27]]}, {"site": "O4", "mean": -1.6, "tensor": [[-2.47, 0.27, 0.32], [0.34, -1.08, -0.15], [0.41, -0.14, -1.24]]}, {"site": "O5", "mean": -1.45, "tensor": [[-0.97, -0.05, 0.18], [-0.02, -1.33, -0.44], [0.28, -0.51, -2.05]]}, {"site": "O6", "mean": -1.66, "tensor": [[-0.99, 0.05, -0.23], [0.09, -2.18, 0.36], [-0.23, 0.25, -1.82]]}, {"site": "O7", "mean": -1.58, "tensor": [[-2.27, 0.38, 0.2], [0.45, -1.12, -0.06], [0.27, -0.08, -1.34]]}, {"site": "O8", "mean": -1.65, "tensor": [[-1.11, -0.03, 0.06], [0.05, -2.33, -0.82], [0.16, -0.73, -1.51]]}]}, "ground_state": {"method": "r²SCAN", "program": "dft", "energy_above_hull_meV_per_atom": 0, "magnetic_order": "none"}, "run_times": {"this_property": ["HSE06 single point (28 atoms, 8 k-points): 28 s on 16 vCPUs (Intel Xeon).", "HSE06 DFPT permittivity and Born charges with their ground state (28 atoms, 8 k-points, further k-points of its own for the field's response): 3.1 min on 16 vCPUs (AMD EPYC).", "Together these used 58 vCPU-minutes."]}}